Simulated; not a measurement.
{"formula": "Mn3Fe5", "space_group": "Pmm2", "property": "orbital make-up of the electronic states", "method": {"name": "r²SCAN, with Löwdin's projections of the states", "program": "our DFT code", "known_error": "In our tests on 61 crystals, our DFT code and VASP agreed within 0.05 eV on a centre and 1 point on a share nine times in ten, but another choice of orbitals often changes a share by 10 to 60% of itself, and typically moves a centre by 0.1 eV, or by 0.3 for an early metal's d and 0.7 for a metal's p."}, "notes": ["Our DFT code projects the states on free atoms' orbitals, made orthogonal by Löwdin's method, and our own script averages over energy, so counts and shares are approximate.", "A shell's centre is the mean energy of the middle 80% of its filled states, over all its element's atoms, and its marks are the means around their 10% and 90% points. Its count includes its share of the bonds, so a formally empty shell has one too.", "Energies are from the Fermi level, and states are counted down to −12 eV. A shell may have gaps between its marks, so its centre is a mean and needn't be a level. Weight in a distant band can pull a mark far out, and the centre too.", "Densities of states are of both spins, and are converged to about 5%, except beside narrow peaks and in dips. Those at the Fermi level are averaged over about 0.1 eV, so beside a steep edge they take in its tail.", "The rest of the states lies in shells that aren't named, such as most elements' outer s, or in no orbital, as between the atoms. Most metals' empty p shells aren't projected on, so their neighbours' counts and shares take in part of that weight.", "The remaining notes are on the crystal's structure and ground state.", "r²SCAN puts the magnetic metals Cr, Fe and Co too low in energy beside many of their compounds, so one that has been made can seem unstable, most of all where that element is among its competing phases.", "r²SCAN can give a metal moments that are too large, or that the real one lacks, and can choose the wrong order.", "r²SCAN's large moments on Mn made several metals' volumes over 5% too large in our tests."], "structure": {"cell": {"a": 2.933, "b": 5.928, "c": 5.729}, "sites": [["Mn", "1a", 0, 0, 0], ["Mn", "2h", 0.5, 0.2523, 0.2463], ["Fe", "1a", 0, 0, 0.5155], ["Fe", "1b", 0, 0.5, 0.5081], ["Fe", "1b", 0, 0.5, 0.9871], ["Fe", "2h", 0.5, 0.2571, 0.7388]], "relaxed_in": "r²SCAN", "starting_structure": "a calculated one from the Alexandria database"}, "values": {"filled_shells": {"Mn 3d": {"electrons_per_atom": 5.7, "centre_eV": -2.65, "lower_mark_eV": -4.4, "upper_mark_eV": -0.8}, "Fe 3d": {"electrons_per_atom": 6.8, "centre_eV": -2.49, "lower_mark_eV": -4.5, "upper_mark_eV": -0.7}}, "states_at_the_fermi_level_per_eV_per_atom": 0.84, "mean_states_per_eV_per_atom_in_ranges_from_the_fermi_level": {"−1.5 to 0 eV": 1.21, "−0.3 to 0 eV": 0.78, "0 to 0.3 eV": 0.8, "0 to 1.5 eV": 0.76}, "shares_at_the_fermi_level_percent": {"Fe 3d": 56, "Mn 3d": 24, "the rest": 20}, "states_at_the_fermi_level_per_eV_per_atom_of_its_element": {"Mn 3d": 0.54, "Fe 3d": 0.75}}, "ground_state": {"method": "r²SCAN", "program": "our DFT code", "energy_above_hull_meV_per_atom": 57, "magnetic_order": "antiferromagnetic"}, "notes_on_the_results": {"notes": ["Within 1.5 eV of the Fermi level the density of states, per eV and atom and averaged over about 0.1 eV, is highest (1.48) at −1.00 eV. Within 1.5 eV of the Fermi level it is lowest (0.40) at +0.40 eV."]}, "run_times": {"this_property": ["Our DFT code, r²SCAN single point with density of states (16 atoms, 216 k-points, 1,452-point k-mesh for the density of states, spin-polarised): 3.9 min on 16 vCPUs (AMD EPYC)."]}}